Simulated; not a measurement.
{"formula": "Bi3InS6", "space_group": "R3m", "property": "phonon spectrum", "method": {"name": "harmonic phonons by finite displacements in r²SCAN+rVV10", "program": "The DFT code for the forces and phonopy 4.13 for the interpolation, with our own scripts for the force constants and sums", "known_error": "In our tests of r²SCAN on insulators without moments, the highest optical frequency at Γ, without any longitudinal shift, was typically 1.3% from the measured one (91 crystals) and the entropy at 298 K 1.2% (62), with nine in ten within about 6 and 4%, but one soft polar mode was 30% too low."}, "notes": ["The force constants are from frozen waves at 8 distinct wavevectors, on a superlattice that is at least 15 Å across.", "The LO–TO splitting is from Born charges and ε∞ found by perturbation theory with r²SCAN.", "The optical frequencies at Γ are without the shift of the longitudinal modes.", "The sums over the modes are given whether or not the crystal survives to each temperature, and leave out anharmonicity and thermal expansion.", "An instability between the calculated wavevectors could be missed, as could a weak one to a uniform strain.", "The Debye temperature is that of a Debye spectrum with the same mean frequency, and can lie far from the usual one, which rests on the sound waves.", "The dispersion's lines are in the reciprocal axes of the conventional cell, and run from Γ up to the wave that doubles the primitive cell. A point with * is interpolated, which is least sure for the lowest branches, and can make a real mode imaginary. At ζ = 0 the longitudinal modes have their shift for that direction.", "Wavevectors q are in the reciprocal axes of the conventional cell.", "The vibrations are calculated without spin–orbit coupling, which can shift them with such heavy atoms.", "The remaining notes are on the crystal's structure and ground state.", "The ground state's two gaps alone don't show whether spin–orbit coupling has inverted the bands.", "Without spin–orbit coupling, the gap in r²SCAN+rVV10 of a compound of Pb, Bi or Po can be far wider than the real one, as it is in PbTe and Bi₂Te₃.", "With spin–orbit coupling a gap in r²SCAN+rVV10 is usually too narrow, unless the bands are inverted, so it needn't be nearer the real one than the gap without."], "caution": "The crystal's structure or ground state is in some doubt; see the notes after the results.", "structure": {"cell": {"a": 3.96, "c": 55.661}, "sites": [["Bi", "3a", 0, 0, 0], ["Bi", "3a", 0, 0, 0.1031], ["Bi", "3a", 0, 0, 0.5041], ["In", "3a", 0, 0, 0.6022], ["S", "3a", 0, 0, 0.197], ["S", "3a", 0, 0, 0.2993], ["S", "3a", 0, 0, 0.41], ["S", "3a", 0, 0, 0.6927], ["S", "3a", 0, 0, 0.8034], ["S", "3a", 0, 0, 0.915]], "relaxed_in": "r²SCAN+rVV10", "starting_structure": "a calculated one, made by putting other elements into a structure from the Materials Project or the Crystallography Open Database and relaxing it with the learned potential PET-OMat"}, "values": {"has_imaginary_modes": false, "highest_frequency_cm-1": 299, "optical_frequencies_at_gamma_cm-1": [17, 17, 29, 40, 40, 43, 43, 82, 93, 101, 101, 122, 122, 207, 207, 220, 220, 223, 223, 233, 242, 242, 264, 266, 271, 275, 278], "highest_longitudinal_frequency_at_gamma_cm-1": 279, "frequencies_at_zone_boundary_cm-1": {"q = (0, 0, 3/2)": [11, 11, 13, 13, 19, 21, 41, 41, 42, 42, 83, 93, 101, 101, 122, 122, 207, 207, 220, 220, 223, 223, 242, 242, 262, 264, 268, 272, 276, 278], "q = (1/2, 0, 1/2)": [45, 51, 53, 55, 56, 61, 62, 62, 88, 90, 109, 117, 123, 131, 143, 167, 188, 192, 196, 211, 220, 220, 233, 236, 252, 253, 260, 261, 264, 298], "q = (0, 1/2, 1)": [45, 51, 53, 55, 56, 61, 62, 62, 88, 91, 109, 118, 125, 129, 143, 167, 189, 192, 196, 211, 220, 220, 233, 236, 250, 256, 259, 260, 265, 298]}, "dispersion_cm-1": {"(ζ, 0, 0)": {"ζ = 0": [0, 0, 0, 17, 18, 29, 41, 41, 43, 43, 82, 93, 101, 112, 122, 204, 207, 207, 220, 223, 223, 231, 233, 242, 263, 266, 271, 275, 278, 279], "ζ = 3/4": [39, 40, 42, 43, 50, 53, 58, 64, 73, 80, 88, 99, 115, 127, 130, 154, 181, 194, 197, 213, 218, 242, 248, 251, 252, 259, 262, 265, 267, 295], "ζ = 3/2": [45, 51, 53, 55, 56, 61, 62, 62, 88, 91, 109, 118, 125, 129, 143, 167, 189, 192, 196, 211, 220, 220, 233, 236, 250, 256, 259, 260, 265, 298]}, "(ζ, ζ, 0)": {"ζ = 0": [0, 0, 0, 17, 18, 29, 41, 41, 43, 43, 82, 93, 101, 112, 122, 204, 207, 207, 220, 223, 223, 231, 233, 242, 263, 266, 271, 275, 278, 279], "ζ = 1/3*": [50, 51, 54, 59, 63, 70, 72, 89, 90, 90, 103, 111, 139, 149, 153, 153, 165, 192, 201, 218, 231, 232, 232, 238, 241, 247, 247, 263, 279, 294], "ζ = 1/2": [45, 51, 53, 55, 56, 61, 62, 62, 88, 91, 109, 118, 125, 129, 143, 167, 189, 192, 196, 211, 220, 220, 233, 236, 250, 256, 259, 260, 265, 298]}, "(0, 0, ζ)": {"ζ = 0": [0, 0, 0, 17, 17, 29, 41, 41, 43, 43, 82, 93, 101, 101, 122, 122, 207, 207, 220, 220, 223, 223, 242, 242, 262, 264, 269, 273, 276, 278], "ζ = 3/4*": [6, 6, 10, 16, 16, 27, 41, 41, 42, 42, 82, 93, 101, 101, 122, 122, 207, 207, 220, 220, 223, 223, 242, 242, 262, 264, 269, 273, 276, 278], "ζ = 3/2": [11, 11, 13, 13, 19, 21, 41, 41, 42, 42, 83, 93, 101, 101, 122, 122, 207, 207, 220, 220, 223, 223, 242, 242, 262, 264, 268, 272, 276, 278]}}, "density_of_states": {"bin_width_cm-1": 20, "percent_of_modes": [0, 2, 17, 9, 8, 5, 5, 6, 4, 5, 8, 7, 13, 8, 3]}, "mean_frequency_cm-1": 155, "mean_frequency_by_element_cm-1": {"Bi": 78, "In": 102, "S": 203}, "debye_temperature_of_the_mean_frequency_K": 298, "widest_gap_cm-1": 0, "zero_point_energy_meV_per_atom": 28.9, "vibrational_free_energy_meV_per_atom": {"50 K": 28, "100 K": 22, "200 K": -1, "298 K": -34, "600 K": -181, "1000 K": -435}, "vibrational_entropy_J_per_K_mol_atoms": {"50 K": 6.1, "100 K": 14.9, "200 K": 28.4, "298 K": 37.5, "600 K": 54.4, "1000 K": 67.1}, "isochoric_heat_capacity_J_per_K_mol_atoms": {"50 K": 9.1, "100 K": 16.5, "200 K": 22.0, "298 K": 23.5, "600 K": 24.6, "1000 K": 24.8}, "isochoric_specific_heat_at_298_K_J_per_g_K": 0.252, "mean_on_site_force_constant_N_per_m": {"Bi": 105, "In": 103, "S": 85}, "rms_displacement_along_one_axis_at_298_K_Å": {"Bi": 0.107, "In": 0.123, "S": 0.111}, "rms_displacement_along_one_axis_at_0_K_Å": {"Bi": 0.036, "In": 0.045, "S": 0.056}, "rms_displacement_by_axis_at_298_K_Å": {"Bi": {"c": 0.123, "perpendicular to c": 0.098}, "In": {"c": 0.138, "perpendicular to c": 0.115}, "S": {"c": 0.115, "perpendicular to c": 0.11}}}, "ground_state": {"method": "r²SCAN+rVV10", "program": "dft", "energy_above_hull_meV_per_atom": 42, "magnetic_order": "none"}, "notes_on_the_results": {"notes": ["The zone's boundary is listed only where a wave doubles the cell. The softest mode there has 83% of its kinetic energy on Bi and 17% on S, and moves the atoms mostly perpendicular to c.", "The spectrum has no gap wider than 6 cm⁻¹.", "The remaining notes are on the crystal's structure and ground state.", "The crystal's relaxation moved far from the starting structure."]}, "run_times": {"this_property": ["r²SCAN+rVV10 single point (10 atoms, 128 k-points): 14 s on 4 vCPUs (AMD EPYC).", "r²SCAN+rVV10 single point, 30 runs: from 9 s (10 atoms, 128 k-points) to 25 s (20 atoms, 64 k-points) on 16 vCPUs (AMD EPYC), summing to 7.2 min.", "r²SCAN+rVV10 single point, 110 runs: from 14 s (20 atoms, 64 k-points) to 77 s (40 atoms, 32 k-points) on 16 vCPUs (AMD EPYC), summing to 79 min.", "r²SCAN DFPT permittivity and Born charges with their ground state (10 atoms, 121 k-points, further k-points of its own for the field's response): 49 s on 16 vCPUs (AMD EPYC).", "phonopy, phonon spectrum and thermal properties from given force constants (10 atoms): 2 s on 4 vCPUs (AMD EPYC).", "phonopy, phonon density of states from given force constants (10 atoms): 2 s on 4 vCPUs (AMD EPYC).", "phonopy, phonon dispersion from given force constants (10 atoms): 2 s on 4 vCPUs (AMD EPYC).", "Together these used 23 vCPU-hours."]}}